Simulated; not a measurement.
{"formula": "Cu2In2SeS3", "space_group": "C2", "property": "lattice thermal conductivity", "of": {"temperature_K": 300}, "method": {"name": "the phonons' Boltzmann equation with three-phonon, four-phonon and isotope scattering, and wave-like tunnelling between branches, on forces from r²SCAN", "program": "The DFT code, phono3py 4.13 and FourPhonon 1.3, with our own scripts for the force constants", "known_error": "In our test of r²SCAN near 300 K on 44 crystals that are bonded in three dimensions, it lay typically 13% above single crystals' measured values and 50% above polycrystals', and one in ten was off by a factor of 2."}, "notes": ["Se and S are ordered here on sites with like surroundings, over which a real sample may mix them at random. The conductivity is the ordered model's. Scattering by disorder is left out, so the disordered alloy's may be several times lower, above all where it mixes unlike masses.", "The conductivity is a mean over directions, for the perfect lattice as it is at 0 K, whether or not that survives to this temperature.", "The force constants were fitted to the forces in 178 randomly displaced supercells, without the long-range forces of Born charges, for which the crystal's gap in r²SCAN is too narrow.", "The strongest bonds set the cubic forces' share, which says little of a loosely held atom.", "The carriers' medians are weighted by the heat that each mode carries, and that of the free path needn't be the product of the other two. These medians follow whichever modes still carry the heat, so more scattering can raise them.", "Branches are counted from the lowest at each wavevector.", "The phonons' mesh has 1,210 wavevectors, and a listed mode's share of the heat is that of all its equivalent wavevectors together. The modes nearest Γ also stand for the longer waves that the mesh misses, so their shares, and those of the lowest frequencies, depend on the mesh. The four-phonon rates are sampled at random, so the lifetime and share of a mode that is scattered mostly that way can be far off.", "Tunnelling between branches is in the conductivity, and is left out of the shares of the heat and of the medians.", "The grains' walls are taken to scatter every phonon. The values by axis within one grain have the bulk crystal's tunnelling.", "Wavevectors q are in the reciprocal axes of the conventional cell.", "The remaining notes are on the crystal's structure and ground state.", "r²SCAN puts Cu's and Ag's filled d levels too high, so such a compound's gap is typically 0.6 to 1.1 eV too narrow, and can close."], "structure": {"cell": {"a": 12.565, "b": 5.593, "c": 5.586, "beta": 116.28}, "sites": [["Cu", "4c", 0.1324, 0, 0.3984], ["In", "4c", 0.1263, 0.4805, 0.8717], ["Se", "2a", 0, 0.7727, 0], ["S", "2b", 0, 0.2086, 0.5], ["S", "4c", 0.25, 0.7368, 0.7243]], "relaxed_in": "r²SCAN", "starting_structure": "a calculated one from the Open Quantum Materials Database"}, "values": {"conductivity_W_per_m_K": 6.8, "conductivity_by_axis_W_per_m_K": {"a": 7.5, "b": 6.2, "c": 6.9}, "principal_conductivities_W_per_m_K": [6.2, 6.7, 7.5], "isotopically_pure_conductivity_W_per_m_K": 6.8, "conductivity_in_100_nm_grains_W_per_m_K": 2.7, "conductivity_by_axis_within_one_100_nm_grain_W_per_m_K": {"a": 2.9, "b": 2.5, "c": 2.7}, "frequency_below_which_heat_is_carried_in_100_nm_grains_cm-1": {"50%": 43, "90%": 84}, "percent_of_heat_by_the_lowest_three_branches_in_100_nm_grains": 80, "lattice_thermal_diffusivity_mm2_per_s": 3.9, "isochoric_heat_capacity_MJ_per_m3_K": 1.75, "heat_carriers": {"median_free_path_nm": 190, "median_speed_km_per_s": 2.3, "median_lifetime_ps": 82, "percent_of_heat_capacity_that_carries_half_the_heat": 0.41}, "frequency_below_which_heat_is_carried_cm-1": {"50%": 29, "90%": 56}, "percent_of_heat_by_frequency_cm-1": {"0 to 20": 23, "20 to 30": 30, "30 to 40": 19, "40 to 50": 13, "50 to 60": 7, "60 to 70": 2, "70 to 80": 2, "over 80": 5}, "percent_of_heat_by_branch": {"1": 36, "2": 33, "3": 22, "4": 1, "5": 1, "6": 1, "7 to 24": 6}, "modes_that_carry_the_most_heat": [{"branch": 3, "at": "q = (1/5, 0, −1/11)", "equivalent_wavevectors": 2, "frequency_cm-1": 29, "speed_km_per_s": 4.5, "lifetime_ps": 150, "percent_of_heat": 3.4}, {"branch": 3, "at": "q = (0, 1/11, 0)", "equivalent_wavevectors": 2, "frequency_cm-1": 23, "speed_km_per_s": 4.2, "lifetime_ps": 170, "percent_of_heat": 3.1}, {"branch": 3, "at": "q = (0, 0, 1/11)", "equivalent_wavevectors": 2, "frequency_cm-1": 28, "speed_km_per_s": 4.5, "lifetime_ps": 140, "percent_of_heat": 3.0}, {"branch": 3, "at": "q = (1/5, 0, 0)", "equivalent_wavevectors": 2, "frequency_cm-1": 25, "speed_km_per_s": 4.2, "lifetime_ps": 150, "percent_of_heat": 2.8}, {"branch": 1, "at": "q = (0, 0, 1/11)", "equivalent_wavevectors": 2, "frequency_cm-1": 12, "speed_km_per_s": 2.7, "lifetime_ps": 330, "percent_of_heat": 2.6}, {"branch": 3, "at": "q = (1/5, 1/11, −1/11)", "equivalent_wavevectors": 4, "frequency_cm-1": 39, "speed_km_per_s": 4.5, "lifetime_ps": 68, "percent_of_heat": 2.5}, {"branch": 2, "at": "q = (0, 1/11, 1/11)", "equivalent_wavevectors": 4, "frequency_cm-1": 19, "speed_km_per_s": 2.6, "lifetime_ps": 190, "percent_of_heat": 2.4}, {"branch": 1, "at": "q = (0, 1/11, 0)", "equivalent_wavevectors": 2, "frequency_cm-1": 14, "speed_km_per_s": 2.5, "lifetime_ps": 330, "percent_of_heat": 2.1}], "heat_capacity_weighted_anharmonic_linewidth_percent_of_frequency": 2.7, "cubic_forces_at_classical_thermal_displacements_percent_of_harmonic": 23, "four_phonon_percent_of_heat_carrying_phonons_scattering": 17, "tunnelling_percent_of_conductivity": 2}, "ground_state": {"method": "r²SCAN", "program": "dft", "energy_above_hull_meV_per_atom": 3, "magnetic_order": "none"}, "notes_on_the_results": {"notes": ["The direction of the lowest principal value lies along b.", "The conductivity would be 21% higher without four-phonon scattering, and unchanged in the relaxation-time approximation.", "Our own correction for the longest sound waves, which phono3py's mesh samples poorly, gives 17% of the conductivity.", "Tunnelling isn't calculated again for the mean values without four-phonon scattering, with one isotope of each element and in grains, but is held at 0.11 W/(m K).", "By the fitted force constants, the lowest optical mode at Γ is 67 cm⁻¹, with 56% of its kinetic energy on Cu, 24% on In and 12% on Se; and the lowest mode of the waves that double the cell, at q = (1/2, 1/2, 1/2), is 47 cm⁻¹, with 58% of its kinetic energy on In, 20% on Se and 12% on Cu.", "A separate calculation of its harmonic spectrum, by frozen waves, found no imaginary mode at its own wavevectors."]}, "run_times": {"this_property": ["Drawing of randomly displaced supercells: 1 s on 4 vCPUs (AMD EPYC).", "r²SCAN single point, 182 runs: from 12 s (24 atoms, 32 k-points) to 68 s (40 atoms, 4×4×4 k-mesh) on 16 vCPUs, summing to 85 min.", "phono3py and FourPhonon, phonon Boltzmann transport with three-phonon scattering and randomly sampled four-phonon processes, after a fit of force constants to given forces (8 atoms, 1,210 three-phonon q-points): 6.2 min on 16 vCPUs (AMD EPYC).", "Together these used 24 vCPU-hours."]}}